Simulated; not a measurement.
{"material": "Ruddlesden–Popper Ba₃Zr₂O₇, stress-free", "wanted": "its permittivity, soft modes and gap, as a capacitor's dielectric", "series": ["Ruddlesden–Popper A₃Zr₂O₇, stress-free: A changes", "Ruddlesden–Popper Ba₃M₂O₇, stress-free: M changes", "Ruddlesden–Popper Baₙ₊₁ZrₙO₃ₙ₊₁, stress-free: n changes"], "method": "Plane-wave PAW DFT in VASP 6.6.1 (a patched build, r10), at 0 K and without spin, in a neutral periodic cell, Ba₆Zr₄O₁₄. It has a cutoff of 600 eV, mostly the GW potentials, a correction for Pulay stress, and 16 k-points, moved a quarter of a step off Γ. The learned potential PET-MAD searched for distortions from 34 shaken starts, and PBEsol relaxed its lowest minimum. Each functional relaxed the atoms and the lattice itself, and went on downhill wherever a vibration at Γ was unstable, alone or with a strain, whose stiffness was taken from the learned potential. So only distortions with this cell's period were tried. Force constants are by central differences: along all 69 directions in PBEsol, and along the soft and polar ones (22 in r²SCAN+rVV10 and 21 in the LDA) in the others, with PBEsol's between the rest. Optical permittivities and Born charges are by perturbation theory, which VASP doesn't have for meta-GGAs. So each permittivity that is labelled r²SCAN+rVV10 has that functional's structure and forces, but PBEsol's optical part and Born charges on that structure. For fields of 1 MV/cm, the atoms are relaxed at fixed strain under the field's forces on their zero-field Born charges, with the symmetry that the field leaves. Gaps are on a finer mesh through Γ. A hybrid's is for the r²SCAN+rVV10 structure, as PBEsol's gap there plus the hybrid's change from it on a coarse mesh. The dielectric-dependent hybrid is PBE0 with its share of exact exchange set to 1 over PBEsol's mean optical permittivity there.", "definitions": "Permittivities are relative and at fixed strain, for one domain with classical ions at 0 K, and have no part from moving walls, hopping defects or carriers. a, b and c are the conventional axes of the ideal Ruddlesden–Popper structure, as this cell deforms them. Where it shears them, values along a, b and c are along the three perpendicular directions that lie nearest to them. A mean is a third of the trace. A numerical range is for every force constant being 0.1 eV/Å² stiffer or softer, and a permittivity is given as over a value where a direction that carries a dipole is too flat to resolve. The permittivity between two fields is the change in electric displacement over the change in field, each applied to the relaxed cell. An axis's soft mode is the lowest transverse vibration that gives at least a tenth of the ions' permittivity along it, or else the one that gives most. Where several give about a tenth, a slight change in the forces can change which that is. A negative frequency is an imaginary one. A polar distortion is one that allows a polarisation which the ions on their ideal sites wouldn't, and may be only a dopant's off-centring. Shifts are from the nearest ideal sites, less the anions' mean shift. Their polarisation has no part from the electrons, and includes that of the atoms that move around a dopant or vacancy, which isn't ferroelectricity. Space groups hold within 0.012 Å, and coordinations are Hoppe's effective ones. A cell's framework is the bonds of the cations on Zr's sites, up to 1.3 times each one's mean length. The cell counts as its phase while it keeps most of the ideal framework's bonds, gains few others, and keeps roughly its shape, so it may be tilted, distorted, or rebuilt around a dopant.", "known_errors": ["Against measurements, where the first method is judged by marks that were set beforehand. In these checks alone, a cell with any polar distortion counts as having a 1/ε of 0, since none of the measured crystals is ferroelectric.", "1/ε of zirconates, hafnates, scandates and like perovskites at room temperature, in r²SCAN+rVV10, PBEsol and the LDA: 22 values are off by a mean 10%, 13% and 11%, or with signs −2.5%, −8% and −2.3% (mark 20%). That passes.", "1/ε between undoped oxides or their axes, in r²SCAN+rVV10, PBEsol and the LDA: 20 changes are off by 23%, 24% and 26% of their mean size (mark 50%); the sign is right in 20, 20 and 20 of 20 (mark 80%). That passes. Scored again afterwards, with each polar cell's own permittivity: 20 changes are off by 24%, 26% and 26% of their mean size; the sign is right in 20, 19 and 20 of 20.", "The permittivity in a field has no check against measurements for such oxides.", "Undoped oxides' soft modes at room temperature, in r²SCAN+rVV10, PBEsol and the LDA: 11 values are off by a mean 17%, 27% and 15%, or with signs −14%, −27% and −9% (mark 15%). That misses.", "Undoped oxides' lattice constants at room temperature, in r²SCAN+rVV10, PBEsol and the LDA: 12 values are off by a mean 0.2%, 0.3% and 1.2%, or with signs −0.2%, −0.3% and −1.2% (mark 0.5%). That passes.", "Undoped oxides' optical permittivity, which for the first method is PBEsol's on its structure, in r²SCAN+rVV10, PBEsol and the LDA: 7 values are off by a mean 15%, 16% and 15%, or with signs 15%, 16% and 15% (mark 10%). That misses.", "Undoped oxides' gaps, mostly optical ones, in HSE06, the dielectric-dependent hybrid, r²SCAN+rVV10, PBEsol and the LDA: 18 values are off by a mean 8%, 6%, 29%, 42% and 40%, or with signs −2.6%, 3.0%, −29%, −42% and −40% (mark 10%); 11 changes are off by 38%, 20%, 38%, 48% and 43% of their mean size (mark 50%); the sign is right in 10, 11, 10, 9 and 10 of 11 (mark 80%). That passes.", "A ferroelectric cell's permittivity is that of one frozen domain. So a dopant or strain that makes it more polar can lower it here, and yet raise it at room temperature, by bringing the Curie point nearer. No such permittivity has a check against measurements.", "A finer k-mesh moved a soft mode's force constant by up to 0.1 eV/Å² in rutile, anatase and SrTiO₃, which is about 3% of a permittivity of 100, and 30% of one of 1,000. Equivalent axes can differ by as much. Four cases were repeated whole on finer meshes, which moved their gaps by under 1%.", "In the first 63 repeats in Quantum ESPRESSO, with other potentials, PBEsol's 1/ε differed by a median 3%. Soft crystals differed more: KTaO₃'s permittivity was about 330 here and 2,500 there, and BaO's 109 and 75.", "The learned potential slightly favours polar forms. Of the first 135 cells that were searched again from another seed, two ended lower, by 1 and 4 meV per formula unit. "], "static_permittivity_along_a_b_c": {"r²SCAN+rVV10": [42.2, 42.2, 23.8], "PBEsol": [52.1, 52.1, 25.9], "LDA": [46.7, 46.7, 24.3]}, "mean_static_permittivity": {"r²SCAN+rVV10": 36.1, "PBEsol": 43.4, "LDA": 39.2}, "principal_static_permittivities": {"r²SCAN+rVV10": [23.8, 42.2, 42.2], "PBEsol": [25.9, 47.9, 56.3], "LDA": [24.3, 41.3, 52.0]}, "optical_permittivity_along_a_b_c": {"PBEsol on the r²SCAN+rVV10 structure": [4.66, 4.66, 4.73], "PBEsol": [4.67, 4.67, 4.73], "LDA": [4.67, 4.67, 4.73]}, "along b (the most polarisable axis in PBEsol)": {"static_permittivity's_numerical_range": {"r²SCAN+rVV10": [40.6, 44.0], "PBEsol": [49.5, 55.2], "LDA": [44.5, 49.1]}, "permittivity_between_fields_of_±1_MV_per_cm": {"r²SCAN+rVV10": 42.0, "PBEsol": 51.3, "LDA": 46.5}, "polarisation_gained_in_each_field_uC_per_cm2": {"r²SCAN+rVV10": [3.63, 3.63], "PBEsol": [4.46, 4.46], "LDA": [4.03, 4.03]}, "energy_stored_in_each_field_J_per_cm3": {"r²SCAN+rVV10": [1.78, 1.78], "PBEsol": [2.2, 2.2], "LDA": [2.0, 2.0]}}, "soft_mode_along_a_b_c_per_cm": {"r²SCAN+rVV10": [112, 112, 145], "PBEsol": [94, 94, 125], "LDA": [99, 99, 145]}, "its_share_of_the_ions'_permittivity": {"r²SCAN+rVV10": [0.6, 0.6, 0.38], "PBEsol": [0.29, 0.29, 0.12], "LDA": [0.4, 0.4, 0.4]}, "the_cell's_lowest_and_highest_optical_vibration_per_cm": {"PBEsol": [47, 776]}, "gap_eV": {"r²SCAN+rVV10": 3.72, "PBEsol": 3.18, "LDA": 3.18, "HSE06": 4.72, "dielectric-dependent hybrid": 5.13}, "dielectric-dependent_hybrid's_share_of_exact_exchange": 0.213, "space_group": {"r²SCAN+rVV10": "I4/mmm", "PBEsol": "Cmcm", "LDA": "Cmcm"}, "a_b_c_A": {"r²SCAN+rVV10": [4.191, 4.191, 21.789], "PBEsol": [4.182, 4.182, 21.642], "LDA": [4.149, 4.149, 21.457]}, "angles_deg": {"r²SCAN+rVV10": [90.0, 90.0, 90.0], "PBEsol": [90.0, 90.0, 89.9], "LDA": [90.0, 90.0, 89.8]}, "volume_per_formula_unit_A3": {"r²SCAN+rVV10": 191.4, "PBEsol": 189.22, "LDA": 184.7}, "mean_polar_shift_of_Zr_along_a_b_c_A": {"r²SCAN+rVV10": [0.0, 0.0, 0.0], "PBEsol": [0.0, 0.0, 0.0], "LDA": [0.0, 0.0, 0.0]}, "mean_angle_at_the_anions_that_join_octahedra_deg": {"r²SCAN+rVV10": 178.9, "PBEsol": 175.3, "LDA": 174.4}, "saddles_that_it_left": {"PBEsol": ["I4/mmm, with a vibration of 40i per cm, for a gain of 1.83 meV per formula unit"]}, "what_explains_them_in_r²SCAN+rVV10": {"by_element": {"Ba": {"mean_bond_A": 2.897, "shortest_bond_A": 2.626, "coordination": 9.7, "largest_shift_A": 0.06, "mean_PBEsol_born_charge_along_a_b_c_e": [2.61, 2.61, 2.92]}, "Zr": {"mean_bond_A": 2.099, "shortest_bond_A": 2.093, "coordination": 6.0, "largest_shift_A": 0.04, "mean_PBEsol_born_charge_along_a_b_c_e": [5.98, 5.98, 5.53]}, "O": {"largest_shift_A": 0.05, "mean_PBEsol_born_charge_along_a_b_c_e": [-2.83, -2.83, -2.83]}}, "framework's_bonds": {"ideal": 24, "lost": 0, "new": 0}, "valence_edge": {"over_the_mean_potential_at_the_oxygen_cores_eV": 121.57, "elements'_shares": {"O": 0.99}}, "conduction_edge": {"over_the_mean_potential_at_the_oxygen_cores_eV": 125.28, "elements'_shares": {"Zr": 0.89, "Ba": 0.07}}}, "r²SCAN+rVV10_structure": {"cell_A": [[4.191, 4.191, 0.0], [4.191, -4.191, 0.0], [-2.096, -2.096, -10.895]], "fractional_positions": {"Ba": "0.1861 0.5000 0.3723; 0.0000 0.5000 0.0000; 0.6861 0.0000 0.3723; 0.3139 0.0000 0.6277; 0.5000 0.0000 0.0000; 0.8139 0.5000 0.6277", "Zr": "0.4027 0.5000 0.8054; 0.0973 0.0000 0.1946; 0.9027 0.0000 0.8054; 0.5973 0.5000 0.1946", "O": "0.1539 0.2500 0.8077; 0.1539 0.7500 0.8077; 0.3067 0.5000 0.6133; 0.3461 0.2500 0.1923; 0.6539 0.2500 0.8077; 0.1933 0.0000 0.3867; 0.8067 0.0000 0.6133; 0.0000 0.0000 0.0000; 0.3461 0.7500 0.1923; 0.6539 0.7500 0.8077; 0.8461 0.7500 0.1923; 0.8461 0.2500 0.1923; 0.6933 0.5000 0.3867; 0.5000 0.5000 0.0000"}}, "notes_on_the_results": {"doubts": ["The functionals end in different space groups, which adds to their differences."]}, "run_times": ["a search with the learned potential PET-MAD, 3 runs (16 to 24 atoms): 40 to 70 s each on 16 vCPUs (AMD EPYC, Intel Xeon).", "PBEsol relaxation in VASP, 9 runs (16 to 24 atoms): 161 to 1,376 s each on 16 vCPUs (AMD EPYC, Intel Xeon).", "PBEsol forces on displaced atoms in VASP, 7 runs (16 to 24 atoms): 486 to 1,322 s each on 16 vCPUs (AMD EPYC, Intel Xeon).", "r²SCAN+rVV10 relaxation in VASP, 5 runs (16 to 24 atoms): 866 to 1,946 s each on 16 vCPUs (AMD EPYC, Intel Xeon).", "PBEsol permittivity and Born charges by perturbation theory in VASP, 4 runs (16 to 24 atoms): 784 to 1,355 s each on 16 vCPUs (AMD EPYC).", "r²SCAN+rVV10 forces on displaced atoms in VASP, 9 runs (16 to 24 atoms): 359 to 1,448 s each on 16 vCPUs (AMD EPYC, Intel Xeon).", "r²SCAN+rVV10 relaxation under constant forces in VASP (24 atoms): 1,542 s on 16 vCPUs (AMD EPYC).", "r²SCAN+rVV10 levels on a fine mesh in VASP (24 atoms): 333 s on 16 vCPUs (AMD EPYC).", "PBEsol relaxation under constant forces in VASP (24 atoms): 364 s on 16 vCPUs (AMD EPYC).", "PBEsol levels on a fine mesh in VASP, 4 runs (16 to 24 atoms): 147 to 201 s each on 16 vCPUs (AMD EPYC, Intel Xeon).", "LDA relaxation in VASP, 3 runs (16 to 24 atoms): 287 to 540 s each on 16 vCPUs (AMD EPYC).", "LDA forces on displaced atoms in VASP, 5 runs (16 to 24 atoms): 221 to 643 s each on 16 vCPUs (AMD EPYC).", "LDA permittivity and Born charges by perturbation theory in VASP (24 atoms): 1,306 s on 16 vCPUs (AMD EPYC).", "LDA relaxation under constant forces in VASP (24 atoms): 328 s on 16 vCPUs (AMD EPYC).", "LDA levels on a fine mesh in VASP (24 atoms): 184 s on 16 vCPUs (AMD EPYC).", "HSE06 single point in VASP, 3 runs (16 to 24 atoms): 317 to 859 s each on 32 vCPUs (AMD EPYC).", "dielectric-dependent hybrid single point in VASP (24 atoms): 543 s on 32 vCPUs (AMD EPYC)."]}